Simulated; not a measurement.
{"material": "amorphous SiO₂/largely crystalline HfO₂ with an oxide layer of 75% Sn and 25% Ge", "family": "dipole layers between amorphous silica and largely crystalline hafnia", "design": {"dopant": "Sn", "codopant": "Ge", "share": 25}, "added_cations_1e14_per_cm2": {"Ge": 1.81, "Sn": 5.44}, "method": "Learned potentials made this structure. NEP89 quenched the two films, and PET-MAD relaxed them, and then, with every mass set to 25 u, melted the middle of the stack at 5000 K, held it at 3200 K for 4.5 ps, cooled it to 1400 K in 9 ps and then to 100 K, and relaxed it. r²SCAN at 500 eV (PAW, Γ point, dipole correction) then relaxed it for up to 12 steps, towards 0.12 eV/Å. Atoms tagged 0 stayed where the potentials put them, and those tagged 2 moved as one body. The undoped stacks' and crystalline oxides' values were calculated beforehand in the DFT code, with the same PAW files. A threshold shift is the vacuum step of a blank, which is the same stack with a layer of HfO₂, less this stack's.", "check_against_measurements": "This method missed its check: for six elements, differences between mean shifts were 0.32 V off, where 0.25 was allowed and predicting no change gives 0.44. That supports a large change's direction, and not its size. The other quantities are unchecked. No measured shift was compared for Ge. No measured shift was compared for Sn.", "limits": "There is no silicon channel, gate metal or fixed charge, and the layer was put at the interface by hand. The potentials have no explicit long-range electrostatics. PET-MAD's energies favour large dipoles more than r²SCAN's do, so it probably exaggerates differences between layers. The slab's free faces can set its gap. The melt's height is fixed by an assumed volume for each oxide, which the added thickness mostly repeats.", "note": "This is one small glass. Its step scatters from glass to glass by 0.6 to 1.2 V, depending on the layer, so only the mean of many is a prediction. A state's shares are as the DFT code divides it among the atoms, and another division would give other shares.", "zero_of_the_shifts": "The blank only adds HfO₂ to HfO₂, which should shift nothing, yet its vacuum step lies 0.26 ± 0.05 V from that of the stack with no layer, for an unknown cause. So the zero of these shifts is unsure by about that much, and those from the blank were mostly more negative than the measured ones.", "threshold_shift_of_all_cells_V": {"mean": 0.03, "standard_error": 0.074, "cells": 123, "mean_from_the_stack_with_no_layer": 0.295}, "r2SCAN": {"vacuum_step_hafnia_less_silica_eV": -1.926, "slab_gap_eV": 3.259, "highest_filled_state_shares": {"O": 0.96, "Si": 0.01, "Hf": 0.02, "Sn": 0.01, "Ge": 0.01}, "lowest_empty_state_shares": {"O": 0.59, "Si": 0.04, "Hf": 0.03, "Sn": 0.34, "Ge": 0.01}, "threshold_shift_V": 0.333, "largest_force_left_eV_per_angstrom": 0.568, "dopants": {"Ge": {"effective_coordination_number": 3.93, "oxygen_bond_angstrom": 1.765, "share_of_its_oxygens_on_Si": 0.0, "share_of_its_oxygens_on_Hf": 0.57}, "Sn": {"effective_coordination_number": 5.01, "oxygen_bond_angstrom": 2.03, "share_of_its_oxygens_on_Si": 0.33, "share_of_its_oxygens_on_Hf": 0.5}}, "Si_O_Si_bridges": 43, "oxygens_on_one_Si": 10, "O_O_bonds": 0}, "structure_from_the_learned_potentials": {"cell_angstrom": [10.5, 10.5, 29.0], "elements": "O O O Si O Si O Si O O O Si Si O Si O Si O O Si O O O Si Si O O O Si Si O Si O Si O Si O Si O Si O O Si O Si O O O O Si O O O O O O O O O O Si O Si O Si O O O O O Si O O O O O Hf O Hf Hf Hf Hf O O O O Hf O O Hf O O Hf O O Hf O O Hf O O O Hf O O O O Hf O Hf Hf O O O Hf O Hf O Hf O Hf O O Hf O O O O O O O O O O Hf Hf O Hf O Hf O O Hf O O O O Sn Sn O O O O Sn O Sn O O O Ge Ge Sn O Sn O O O O", "tags": "000101100101110000010110110111000110101010011011010010101100001101010001111121112211212122222212221121112121221222111212111222212112112122122112111111111111111111111111", "positions_angstrom": [[5.747, 2.725, 7.508], [1.735, 3.892, 5.539], [0.318, 4.396, 7.686], [6.191, 3.17, 8.983], [6.294, 5.914, 7.368], [3.615, 4.652, 10.328], [2.615, 4.664, 9.046], [0.259, 4.372, 6.059], [9.318, 0.576, 5.278], [10.229, 6.407, 14.658], [5.131, 6.697, 5.272], [7.657, 6.484, 11.623], [1.034, 4.964, 9.01], [0.52, 2.208, 11.89], [8.843, 1.992, 5.938], [10.344, 5.91, 5.655], [7.461, 5.685, 8.47], [9.013, 8.357, 5.918], [1.593, 8.544, 7.642], [6.102, 8.962, 11.408], [6.5, 4.325, 5.317], [5.457, 8.815, 9.9], [9.958, 10.384, 12.338], [5.953, 2.95, 5.919], [1.423, 8.065, 9.149], [4.11, 5.548, 13.453], [3.918, 0.04, 8.505], [0.396, 4.261, 10.322], [10.496, 6.058, 13.099], [4.188, 8.926, 8.898], [9.634, 3.344, 5.448], [9.035, 6.769, 6.12], [1.346, 0.962, 8.31], [1.147, 3.675, 11.653], [5.679, 2.396, 11.917], [6.416, 5.857, 5.739], [0.416, 8.899, 10.082], [2.049, 9.017, 6.159], [6.691, 1.815, 9.688], [10.226, 0.905, 8.341], [7.412, 6.213, 10.02], [4.352, 7.884, 7.611], [3.193, 3.701, 6.268], [0.888, 6.56, 9.135], [5.656, 5.372, 13.941], [0.735, 9.336, 5.302], [2.906, 8.386, 9.761], [6.666, 5.723, 12.674], [9.304, 1.963, 7.507], [6.842, 1.514, 11.264], [8.743, 6.346, 7.692], [9.842, 10.011, 7.614], [0.709, 4.614, 12.912], [4.4, 3.028, 5.354], [7.438, 8.084, 11.652], [3.531, 5.275, 6.748], [5.005, 3.984, 9.775], [3.771, 6.151, 10.907], [7.236, 1.981, 5.603], [2.794, 10.474, 6.267], [9.833, 9.723, 6.014], [7.792, 6.409, 5.164], [9.771, 1.261, 11.474], [8.325, 1.901, 11.822], [3.943, 6.858, 6.375], [9.788, 1.003, 9.88], [7.516, 4.09, 8.787], [9.173, 6.192, 12.164], [2.828, 7.73, 5.561], [3.059, 2.506, 7.39], [2.815, 0.906, 7.619], [6.583, 10.47, 11.572], [10.423, 5.52, 17.723], [2.767, 3.704, 11.397], [4.396, 5.336, 17.813], [3.461, 7.806, 14.638], [0.432, 5.583, 23.405], [2.98, 0.31, 15.711], [9.118, 4.027, 18.562], [0.502, 1.503, 19.672], [2.183, 8.247, 22.301], [7.431, 5.584, 23.405], [0.408, 7.979, 18.262], [3.884, 10.392, 18.264], [7.432, 6.836, 21.822], [5.594, 7.98, 20.081], [9.181, 8.247, 22.304], [2.096, 0.181, 19.989], [7.43, 4.112, 22.018], [5.678, 2.996, 22.307], [0.43, 9.362, 22.018], [9.18, 4.436, 23.833], [7.433, 0.331, 23.411], [7.429, 1.585, 21.83], [5.863, 6.259, 15.285], [0.431, 0.33, 23.412], [5.686, 9.684, 23.833], [2.181, 4.434, 23.835], [8.958, 9.195, 18.394], [9.27, 0.243, 19.707], [7.434, 9.365, 22.014], [5.633, 5.439, 20.053], [5.655, 9.284, 18.395], [9.213, 5.412, 20.015], [5.676, 1.628, 23.784], [7.414, 5.195, 18.198], [2.18, 6.876, 23.773], [2.321, 4.044, 17.838], [5.681, 6.879, 23.775], [3.93, 5.583, 23.403], [4.78, 2.351, 13.603], [3.928, 4.11, 22.015], [9.179, 9.682, 23.836], [9.183, 1.626, 23.784], [3.919, 6.525, 19.72], [9.153, 7.954, 20.139], [2.208, 9.272, 18.556], [2.179, 1.624, 23.786], [0.396, 6.569, 19.717], [5.679, 4.438, 23.829], [3.906, 1.384, 19.72], [2.214, 2.697, 20.148], [3.741, 7.806, 18.136], [2.179, 2.993, 22.31], [0.431, 6.835, 21.82], [3.932, 6.836, 21.82], [2.184, 9.681, 23.831], [2.799, 2.188, 13.65], [9.184, 6.877, 23.777], [7.373, 7.934, 18.236], [2.183, 7.953, 20.176], [0.431, 1.583, 21.828], [2.098, 3.06, 16.166], [5.714, 2.703, 20.181], [9.179, 2.996, 22.309], [7.392, 6.589, 19.724], [3.928, 1.584, 21.828], [5.684, 8.247, 22.301], [2.146, 5.459, 19.454], [3.933, 0.331, 23.411], [3.936, 9.363, 22.017], [9.178, 2.726, 20.169], [7.421, 1.299, 19.683], [0.431, 4.11, 22.018], [9.375, 9.248, 16.392], [0.441, 3.024, 18.287], [7.435, 2.723, 18.202], [3.463, 7.246, 12.591], [4.242, 6.829, 16.295], [2.356, 5.866, 16.51], [0.447, 0.916, 15.06], [1.51, 8.71, 16.134], [5.088, 8.505, 12.603], [0.859, 9.108, 11.964], [2.684, 9.227, 12.581], [5.777, 3.989, 18.566], [5.215, 8.789, 16.363], [1.112, 7.146, 12.506], [5.672, 0.226, 19.942], [2.062, 1.684, 15.129], [0.377, 10.088, 16.185], [4.29, 9.619, 14.766], [0.72, 0.154, 17.869], [0.625, 6.872, 16.363], [4.019, 2.867, 18.241], [7.325, 10.432, 18.109], [5.77, 3.819, 14.411], [5.386, 0.634, 14.255]]}, "structure_after_r2SCAN": {"cell_angstrom": [10.5, 10.5, 29.0], "elements": "O O O Si O Si O Si O O O Si Si O Si O Si O O Si O O O Si Si O O O Si Si O Si O Si O Si O Si O Si O O Si O Si O O O O Si O O O O O O O O O O Si O Si O Si O O O O O Si O O O O O Hf O Hf Hf Hf Hf O O O O Hf O O Hf O O Hf O O Hf O O Hf O O O Hf O O O O Hf O Hf Hf O O O Hf O Hf O Hf O Hf O O Hf O O O O O O O O O O Hf Hf O Hf O Hf O O Hf O O O O Sn Sn O O O O Sn O Sn O O O Ge Ge Sn O Sn O O O O", "tags": "000101100101110000010110110111000110101010011011010010101100001101010001111121112211212122222212221121112121221222111212111222212112112122122112111111111111111111111111", "positions_angstrom": [[5.747, 2.725, 7.508], [1.735, 3.892, 5.539], [0.318, 4.396, 7.686], [6.222, 3.135, 8.975], [6.294, 5.914, 7.368], [3.611, 4.556, 10.191], [2.597, 4.642, 8.946], [0.259, 4.372, 6.059], [9.318, 0.576, 5.278], [10.067, 6.483, 14.302], [5.131, 6.697, 5.272], [7.729, 6.617, 11.548], [1.03, 4.991, 8.986], [0.459, 2.24, 11.88], [8.843, 1.992, 5.938], [10.344, 5.91, 5.655], [7.461, 5.685, 8.47], [9.013, 8.357, 5.918], [1.593, 8.544, 7.642], [6.053, 8.999, 11.3], [6.5, 4.325, 5.317], [5.569, 8.881, 9.743], [9.946, 10.393, 12.347], [5.953, 2.95, 5.919], [1.47, 8.098, 9.175], [4.305, 5.319, 13.311], [3.918, 0.04, 8.505], [0.41, 4.233, 10.266], [10.584, 6.182, 12.815], [4.22, 8.943, 8.864], [9.634, 3.344, 5.448], [9.035, 6.769, 6.12], [1.346, 0.962, 8.31], [1.18, 3.648, 11.584], [5.72, 2.593, 11.96], [6.416, 5.857, 5.739], [0.534, 8.994, 10.127], [2.049, 9.017, 6.159], [6.662, 1.792, 9.732], [10.226, 0.905, 8.341], [7.341, 6.251, 9.999], [4.352, 7.884, 7.611], [3.193, 3.701, 6.268], [0.919, 6.59, 9.181], [5.83, 5.458, 13.962], [0.735, 9.336, 5.302], [2.974, 8.382, 9.786], [6.873, 5.876, 12.742], [9.304, 1.963, 7.507], [6.752, 1.544, 11.331], [8.743, 6.346, 7.692], [9.842, 10.011, 7.614], [0.832, 4.75, 12.737], [4.4, 3.028, 5.354], [7.438, 8.208, 11.584], [3.531, 5.275, 6.748], [5.01, 3.94, 9.7], [3.775, 6.049, 10.774], [7.236, 1.981, 5.603], [2.794, 10.474, 6.267], [9.833, 9.723, 6.014], [7.792, 6.409, 5.164], [9.725, 1.26, 11.476], [8.268, 1.839, 11.847], [3.943, 6.858, 6.375], [9.778, 1.003, 9.881], [7.516, 4.09, 8.787], [9.324, 6.36, 11.81], [2.828, 7.73, 5.561], [3.059, 2.506, 7.39], [2.815, 0.906, 7.619], [6.325, 10.537, 11.678], [10.014, 6.064, 17.376], [2.793, 3.602, 11.256], [4.094, 5.725, 17.537], [3.217, 7.867, 14.266], [0.147, 6.05, 23.005], [2.388, 0.514, 15.504], [8.834, 4.501, 18.176], [0.178, 1.944, 19.243], [1.898, 8.714, 21.9], [7.146, 6.051, 23.005], [0.263, 8.44, 17.727], [3.625, 10.829, 17.903], [7.148, 7.303, 21.421], [5.3, 8.442, 19.675], [8.896, 8.714, 21.903], [1.81, 0.685, 19.613], [7.145, 4.579, 21.617], [5.393, 3.463, 21.907], [0.146, 9.829, 21.617], [8.895, 4.903, 23.432], [7.148, 0.798, 23.011], [7.144, 2.052, 21.429], [5.689, 6.515, 15.18], [0.146, 0.797, 23.011], [5.401, 10.151, 23.432], [1.896, 4.901, 23.434], [8.66, 9.685, 17.926], [8.997, 0.702, 19.276], [7.149, 9.832, 21.614], [5.37, 5.895, 19.694], [5.375, 9.718, 17.986], [8.924, 5.865, 19.654], [5.391, 2.095, 23.383], [7.117, 5.662, 17.816], [1.894, 7.343, 23.372], [2.116, 4.363, 17.666], [5.396, 7.346, 23.374], [3.645, 6.05, 23.003], [4.651, 2.798, 13.537], [3.643, 4.577, 21.614], [8.894, 10.149, 23.435], [8.898, 2.093, 23.383], [3.627, 6.97, 19.359], [8.918, 8.421, 19.685], [1.938, 9.775, 18.224], [1.894, 2.091, 23.385], [0.091, 7.07, 19.284], [5.394, 4.905, 23.429], [3.681, 1.813, 19.33], [1.986, 3.2, 19.612], [3.408, 8.225, 17.773], [1.894, 3.46, 21.91], [0.146, 7.302, 21.419], [3.646, 7.303, 21.419], [1.899, 10.148, 23.43], [2.634, 2.636, 13.557], [8.899, 7.344, 23.377], [7.083, 8.388, 17.825], [1.869, 8.439, 19.802], [0.146, 2.05, 21.428], [1.901, 3.394, 16.014], [5.457, 3.154, 19.814], [8.894, 3.462, 21.908], [7.12, 7.052, 19.327], [3.643, 2.051, 21.427], [5.399, 8.714, 21.9], [1.834, 5.936, 19.117], [3.648, 0.798, 23.01], [3.651, 9.83, 21.616], [8.888, 3.168, 19.783], [7.152, 1.755, 19.294], [0.146, 4.577, 21.617], [8.972, 9.86, 15.978], [0.111, 3.479, 17.916], [7.173, 3.181, 17.833], [3.538, 6.99, 12.468], [3.98, 7.163, 16.004], [2.095, 6.238, 16.216], [0.08, 1.509, 14.764], [0.871, 8.992, 15.082], [4.924, 8.378, 12.294], [0.989, 9.287, 11.999], [2.709, 9.92, 12.602], [5.539, 4.43, 18.202], [4.791, 9.129, 15.946], [1.325, 7.268, 12.363], [5.416, 0.66, 19.561], [1.761, 2.082, 14.92], [0.058, 10.497, 15.662], [3.712, 9.936, 14.382], [0.423, 0.501, 17.429], [0.384, 7.209, 15.94], [3.879, 3.238, 17.846], [7.021, 10.89, 17.72], [5.994, 3.941, 14.521], [4.879, 1.002, 14.179]]}, "run_times": ["melt and quench of 2 cells with the learned potential PET-MAD, 64 runs (168 atoms): 3,478 to 8,667 s each on 4 vCPUs (AMD EPYC).", "r²SCAN relaxation, 128 runs (168 atoms): 98 to 833 s each on 16 vCPUs (AMD EPYC, Intel Xeon).", "HSE06 single point, 4 runs (168 atoms): 520 to 907 s each on 16 vCPUs (AMD EPYC, Intel Xeon)."]}